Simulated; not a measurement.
{"formula": "CaCuSb", "space_group": "P-6m2", "property": "Mössbauer parameters", "of": {"nucleus": "121Sb"}, "method": {"name": "r²SCAN", "program": "dft", "known_error": "In our tests its isomer shifts missed 16 measured ones by 0.5 mm/s on average, and its quadrupole couplings missed 83 measured ones of various elements, three of them Sb's, by 10% in the median."}, "notes": ["The parameters are for atoms at rest. Velocities are for the γ ray of 37.13 keV. The coupling is eQVzz, for the ground level's tabulated quadrupole moment Q of −543 mb (Stone, IAEA, INDC(NDS)-0833, 2021). A site's number counts its element's sites in the structure's order.", "The isomer shift is against InSb, from the density at the nucleus by a straight line that is fitted to the measured shifts of 16 sites. In our tests that line put InSb itself at +0.47 mm/s, and not at zero. How well it ranks similar crystals hasn't been tested.", "Spin–orbit coupling is left out, which can move the gradients at and beside Sb. In our tests it moved some heavy elements' by next to nothing, and Bi's in Bi₂Se₃ by over half."], "values": {"sites": {"Sb1": {"isomer_shift_mm_per_s": 2.15, "quadrupole_coupling_mm_per_s": 2.29, "Vzz_1e21_V_per_m2": -5.23, "asymmetry": 0, "Vzz_axis": "along c"}, "Sb2": {"isomer_shift_mm_per_s": 2.06, "quadrupole_coupling_mm_per_s": 2.14, "Vzz_1e21_V_per_m2": -4.89, "asymmetry": 0, "Vzz_axis": "along c"}}, "mean_isomer_shift_mm_per_s": 2.09}, "structure": {"cell": {"a": 4.413, "c": 12.551}, "sites": [["Ca", "1a", 0, 0, 0], ["Ca", "2g", 0, 0, 0.3351], ["Cu", "1d", "1/3", "2/3", 0.5], ["Cu", "2i", "2/3", "1/3", 0.1649], ["Sb", "1f", "2/3", "1/3", 0.5], ["Sb", "2h", "1/3", "2/3", 0.1714]], "relaxed_in": "r²SCAN", "starting_structure": "a calculated one from the Alexandria database"}, "ground_state": {"method": "r²SCAN", "program": "dft", "energy_above_hull_meV_per_atom": 18, "magnetic_order": "none"}, "notes_on_the_results": {"notes": ["By Löwdin's projections, Sb1's valence shell holds 1.57 s and 4.29 p electrons, of which the p orbital along the axis of Vzz holds 1.50 electrons, and the two across it 1.39 each on average; Sb2's valence shell holds 1.58 s and 4.28 p electrons, of which the p orbital along the axis of Vzz holds 1.49 electrons, and the two across it 1.39 each on average. These counts move charge from anions to cations, so they compare only between sites with like neighbours, and to about 0.03 electron. In our tests an imbalance of under 0.2 electron followed the gradient poorly. In a few test crystals an s electron was worth about −19 mm/s of shift, and a p electron +1.", "The remaining notes are on the crystal's structure and ground state.", "The crystal lies 18 meV per atom above another structure of this formula, a measured one (COD 1540131) in space group P6_3/mmc."]}, "run_times": {"this_property": ["r²SCAN single point with electric field gradients (9 atoms, 2,527 k-points): 39 s on 16 vCPUs (Intel Xeon).", "r²SCAN single point with electric field gradients (9 atoms, 1,125 k-points): 96 s on 4 vCPUs (Intel Xeon).", "r²SCAN single point (9 atoms, 484 k-points): 47 s on 4 vCPUs (Intel Xeon).", "Together these used 20 vCPU-minutes."]}}